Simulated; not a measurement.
{"formula": "BaGa2Al4", "space_group": "Cmmm", "property": "orbital make-up of the electronic states", "method": {"name": "r²SCAN, with Löwdin's projections of the states", "program": "our DFT code", "known_error": "In our tests on 61 crystals, our DFT code and VASP agreed within 0.05 eV on a centre and 1 point on a share nine times in ten, but another choice of orbitals often changes a share by 10 to 60% of itself, and typically moves a centre by 0.1 eV, or by 0.3 for an early metal's d and 0.7 for a metal's p."}, "notes": ["Our DFT code projects the states on free atoms' orbitals, made orthogonal by Löwdin's method, and our own script averages over energy, so counts and shares are approximate.", "A shell's centre is the mean energy of the middle 80% of its filled states, over all its element's atoms, and its marks are the means around their 10% and 90% points. Its count includes its share of the bonds, so a formally empty shell has one too.", "Energies are from the Fermi level, and states are counted down to −17 eV. A shell may have gaps between its marks, so its centre is a mean and needn't be a level. Weight in a distant band can pull a mark far out, and the centre too.", "Densities of states are of both spins, and are converged to about 5%, except beside narrow peaks and in dips. Those at the Fermi level are averaged over about 0.1 eV, so beside a steep edge they take in its tail.", "The rest of the states lies in shells that aren't named, such as most elements' outer s, or in no orbital, as between the atoms. Most metals' empty p shells aren't projected on, so their neighbours' counts and shares take in part of that weight.", "The empty d shell of Ba is projected on for the shares, and not for the counts.", "The d shell of Ba is wide enough to take in part of the neighbours' states, so its weight at the Fermi level can be too high.", "These states are calculated without spin–orbit coupling, which would split Ba 5p."], "structure": {"cell": {"a": 4.478, "b": 15.052, "c": 4.368}, "sites": [["Ba", "2a", 0, 0, 0], ["Ga", "4j", 0, 0.4029, 0.5], ["Al", "4i", 0, 0.3052, 0], ["Al", "4j", 0, 0.1912, 0.5]], "relaxed_in": "r²SCAN", "starting_structure": "a calculated one from the Alexandria database"}, "values": {"filled_shells": {"Ba 5p": {"electrons_per_atom": 5.9, "centre_eV": -13.84, "lower_mark_eV": -14.0, "upper_mark_eV": -12.6}, "Ga 4s": {"electrons_per_atom": 1.2, "centre_eV": -6.21, "lower_mark_eV": -9.4, "upper_mark_eV": -1.7}, "Ga 4p": {"electrons_per_atom": 2.5, "centre_eV": -3.06, "lower_mark_eV": -7.9, "upper_mark_eV": -0.8}, "Al 3p": {"electrons_per_atom": 2.1, "centre_eV": -4.1, "lower_mark_eV": -8.8, "upper_mark_eV": -0.9}}, "states_at_the_fermi_level_per_eV_per_atom": 0.3, "mean_states_per_eV_per_atom_in_ranges_from_the_fermi_level": {"−1.5 to 0 eV": 0.35, "−0.3 to 0 eV": 0.32, "0 to 0.3 eV": 0.27, "0 to 1.5 eV": 0.43}, "shares_at_the_fermi_level_percent": {"Al 3p": 38, "Ga 4p": 21, "Ba 5d": 18, "Ga 4s": 5, "the rest": 19}, "states_at_the_fermi_level_per_eV_per_atom_of_its_element": {"Ba 5d": 0.38, "Ga 4s": 0.047, "Ga 4p": 0.22, "Al 3p": 0.2}}, "ground_state": {"method": "r²SCAN", "program": "our DFT code", "energy_above_hull_meV_per_atom": 58, "magnetic_order": "none"}, "notes_on_the_results": {"notes": ["Within 1.5 eV of the Fermi level the density of states, per eV and atom and averaged over about 0.1 eV, is highest (0.63) at +1.45 eV. Within 1.5 eV of the Fermi level it is lowest (0.24) at −0.50 eV."]}, "run_times": {"this_property": ["Our DFT code, r²SCAN single point with density of states, 2 runs (7 atoms, 8×8×8 k-mesh, 15×15×15 k-mesh for the density of states): 16 to 20 s each on 16 vCPUs (AMD EPYC).", "Of these, the runs added for the analysis of the shells (methods run: r²SCAN) used 5.3 vCPU-minutes.", "Of these, the runs added for the analysis of the Fermi level (methods run: r²SCAN) used 4.3 vCPU-minutes.", "A calculation may also rest on runs that weren't added for it."]}}